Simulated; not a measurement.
{"formula": "Mg6CrVO8", "space_group": "P4/mmm", "property": "relaxed structure and formation energy", "method": {"name": "r²SCAN+U (U = 1 eV on Cr and 1 eV on V)", "program": "dft", "known_error": "On oxides and halides with a U in our tests, it missed measured formation enthalpies by 0.03 eV per atom and volumes by 1% on average. Its competing phases and elements may have used any of our builds. Put on one zero, their energies agreed within 0.13 meV per atom in nine of ten, but about one magnetic run in fifty ended in another state."}, "notes": ["A learned potential took the relaxation's first steps, and DFT finished it. No distortion of lower symmetry was looked for, except any that an order of spins or orbitals brings, so the crystal may be unstable against one.", "The hull is built from a list of measured and predicted phases of these elements, in the same method. Most of those were relaxed by a learned potential and then loosely by DFT, which in a few left the potential's cell as it was.", "The energies of the metals with a U, and of O₂, F₂ and Cl₂, each have a shift that is fitted to measured formation enthalpies.", "The states at the Fermi level are averaged over about 0.1 eV.", "A label such as Mg1 counts that element's sites, in the structure's order.", "The formation energy is relative to hcp Mg, Cr's fitted energy, V's fitted energy and O₂'s fitted energy.", "Our list of phases has no other structure of this formula, so none was compared.", "The relaxed crystal is itself among the listed phases, one from the Materials Project.", "r²SCAN+U can choose the wrong magnetic order, or give one to a crystal that really has none."], "caution": "Some of these results are doubtful; see the notes after them.", "values": {"formation_energy_eV_per_atom": -2.734, "energy_above_hull_meV_per_atom": 79, "band_gap_eV": 0.0, "states_at_fermi_level_per_eV_per_atom": 0.07, "unenhanced_sommerfeld_coefficient_mJ_per_K2_per_mol_of_atoms": 0.16, "density_g_per_cm3": 4.09, "volume_Å3_per_atom": 9.57, "magnetic_order": "ferrimagnetic", "kind_of_order_is_decided_in_this_method": false, "net_moment_μB_per_formula_unit": 1.0, "dimensions_of_bonding": 3, "is_polar": false, "nearest_neighbours_Å": {"Mg–O": 2.08, "Cr–O": 2.13, "V–O": 2.13}, "neighbours": {"Mg1, Mg2 and Mg3": "6 O at 2.08 to 2.13 Å [MgO₆ octahedron]", "Cr": "6 O (4 at 2.13 and 2 at 2.15 Å) [CrO₆ octahedron]", "V": "6 O (4 at 2.13 and 2 at 2.15 Å) [VO₆ octahedron]", "O1": "2 Mg at 2.12 Å, 2 Cr at 2.13 Å and 2 V at 2.13 Å", "O2": "6 Mg (2 at 2.10 and 4 at 2.13 Å)", "O3": "5 Mg (1 at 2.08 and 4 at 2.13 Å) and 1 Cr at 2.15 Å", "O4": "5 Mg (1 at 2.08 and 4 at 2.13 Å) and 1 V at 2.15 Å"}, "shortest_distances_of_other_pairs_Å": {"Mg–Mg": 2.99, "Mg–Cr": 3.01, "Mg–V": 3.01, "Cr–V": 3.01}, "lowest_mixture_of_other_formulas": [{"formula": "MgO", "space_group": "Fm-3m", "share_of_atoms": 0.667, "formation_energy_eV_per_atom": -3.047, "structure_is_from": "the Materials Project"}, {"formula": "MgV2O4", "space_group": "I4_1/a", "share_of_atoms": 0.219, "formation_energy_eV_per_atom": -2.7, "structure_is_from": "the Materials Project"}, {"formula": "MgCr2O4", "space_group": "Fd-3m", "share_of_atoms": 0.073, "formation_energy_eV_per_atom": -2.621, "structure_is_from": "the Materials Project"}, {"formula": "Cr", "share_of_atoms": 0.042}], "energy_above_that_mixture_meV_per_atom": 79}, "structure": {"cell": {"a": 4.254, "c": 8.456}, "sites": [["Mg", "1a", 0, 0, 0], ["Mg", "1c", 0.5, 0.5, 0], ["Mg", "4i", 0, 0.5, 0.2488], ["Cr", "1b", 0, 0, 0.5], ["V", "1d", 0.5, 0.5, 0.5], ["O", "2e", 0, 0.5, 0.5], ["O", "2f", 0, 0.5, 0], ["O", "2g", 0, 0, 0.2459], ["O", "2h", 0.5, 0.5, 0.2454]], "relaxed_in": "r²SCAN+U (U = 1 eV on Cr and 1 eV on V)", "before_relaxation": {"source": "a calculated one from the Materials Project", "space_group": "P4/mmm", "cell": {"a": 4.358, "c": 8.468}, "sites": [["Mg", "1a", 0, 0, 0], ["Mg", "1c", 0.5, 0.5, 0], ["Mg", "4i", 0, 0.5, 0.2492], ["Cr", "1b", 0, 0, 0.5], ["V", "1d", 0.5, 0.5, 0.5], ["O", "2e", 0, 0.5, 0.5], ["O", "2f", 0, 0.5, 0], ["O", "2g", 0, 0, 0.2486], ["O", "2h", 0.5, 0.5, 0.2436]]}}, "notes_on_the_results": {"notes": ["Through its 6 O, Mg1 shares edges with 12 Mg, and corners with 4 Mg (Mg–O–Mg 180°) and 2 Cr. Through its 6 O, Mg2 shares edges with 12 Mg, and corners with 4 Mg (Mg–O–Mg 180°) and 2 V. Through its 6 O, Mg3 shares edges with 8 Mg, 2 Cr and 2 V, and corners with 6 Mg (Mg–O–Mg 178 to 180°). Through its 6 O, Cr shares edges with 8 Mg and 4 V, and corners with 2 Mg and 4 Cr (Cr–O–Cr 180°). Through its 6 O, V shares edges with 8 Mg and 4 Cr, and corners with 2 Mg and 4 V (V–O–V 180°).", "The lowest calculated mixture of competing phases rests on the fitted energy of Cr, with which that metal's compounds are usually off by 0.1 eV for each of its atoms, and seldom by over 0.3. Alloys and other metal-rich compounds of Cr are left out in r²SCAN+U, and one of them might lower the mixture.", "The magnetic order is undecided, since the lowest states are too close to rank with confidence.", "The Cr ions lie on a symmetry axis and, by a rough count from the net moment, may have their d level partly filled, and no run started from a Jahn–Teller distortion that alternates from ion to ion. So r²SCAN+U could have missed a gap that needs such a distortion, or an order of the orbitals or charges.", "Occupations of the d shells' natural orbitals, out of 1 for each spin, with U = 1 eV on Cr and 1 eV on V: Cr, majority 0.99 × 2, 0.98, 0.68, 0.59 and minority 0.13 × 2, 0.08, 0.06 × 2; V, majority 0.99 × 2, 0.96, 0.15 × 2 and minority 0.14 × 2, 0.07, 0.05 × 2.", "The electrons with a U may settle in several states, and this is the lowest that a search found in this cell.", "The crystal comes out as a metal with its U, which suits insulators: a U favours moments, and an order of charges or orbitals that would open a gap can be missed."]}, "run_times": {"relaxation_and_ground_state": ["The learned potential PET-OMat, first guess at the structure, which DFT may not use (16 atoms): 8 s on 4 vCPUs (Intel Xeon).", "r²SCAN+U single point, 14 runs (spin-polarised): from 9 s (16 atoms, 36 k-points, light settings) to 50 s (16 atoms, 128 k-points, light settings) on 4 vCPUs, summing to 5.0 min.", "r²SCAN+U single point, 7 runs (spin-polarised): from 10 s (32 atoms, 64 k-points, light settings) to 30 s (64 atoms, 36 k-points, light settings) on 16 vCPUs (AMD EPYC), summing to 2.4 min.", "r²SCAN+U search for the lowest filling of the orbitals, 2 runs (16 atoms, spin-polarised, light settings): 10 s (18 k-points) and 32 s (16 k-points) on 4 vCPUs.", "r²SCAN+U relaxation, 7 runs (spin-polarised): from 17 s (16 atoms, 216 k-points, 6 steps) to 62 s (32 atoms, 108 k-points, 7 steps) on 16 vCPUs (AMD EPYC), summing to 4.8 min.", "r²SCAN+U single point with band energies, 2 runs (16 atoms, 1,352 k-points, spin-polarised): 20 s (bands at 6 k-points) and 35 s (bands at 148 k-points) on 16 vCPUs (AMD EPYC).", "Together these used 2.5 vCPU-hours."]}}